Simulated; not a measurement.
{"series": "Ions by the loss of H from MH3(SMe), in the gas", "what_changes": "the central atom, M", "about": "These values are gathered from the members' own records, and the series may have further members that aren't given here. A pair of members is compared in the methods that have both. The methods disagree on it if two put it in opposite orders, each by more than any stated margin, and it's otherwise too close to tell if one is within that margin. Signs are counted likewise. A percentage is null where the mean size is within the margin. Agreement between methods doesn't show that they're right.", "quantities": [{"quantity": "the threshold at 0 K of dissociative attachment, with the electron on what is lost, in eV", "methods_and_checks": ["A threshold is the least energy that an electron has to bring for the parts at rest, with no barrier or resonance calculated, and a negative one means that the step gives out energy. Single points in PySCF, in a triple-zeta basis with diffuse functions (quadruple zeta for CCSD(T)), on ωB97X-D3(BJ) structures, with a shared spin–orbit shift and, unless the value is vertical, zero-point energy. A member may never have been made. Each ion has the lowest form that any start reached. Other isomers weren't searched for, and may lie lower. Thresholds of attachment aren't checked against measurements."], "members": [{"member": "e⁻ + SiH3(SMe) → SiH2(SMe) + H⁻", "ωB97M-V": 3.06, "PBE0-D3(BJ)": 3.0, "r²SCAN-D4": 2.91, "B2GP-PLYP-D3(BJ)": 3.2, "CCSD(T)": 3.08}, {"member": "e⁻ + GeH3(SMe) → GeH2(SMe) + H⁻", "ωB97M-V": 2.63, "PBE0-D3(BJ)": 2.69, "r²SCAN-D4": 2.59, "B2GP-PLYP-D3(BJ)": 2.84, "CCSD(T)": 2.74}, {"member": "e⁻ + SnH3(SMe) → SnH2(SMe) + H⁻", "ωB97M-V": 2.32, "PBE0-D3(BJ)": 2.37, "r²SCAN-D4": 2.25, "B2GP-PLYP-D3(BJ)": 2.49, "CCSD(T)": 2.38}], "agreement": {"margin": 0.05, "all methods": {"on_each_member's_sign": {"agree": 3, "disagree": 0}, "on_each_pair's_order": {"agree": 3, "disagree": 0}}, "PBE0-D3(BJ) against ωB97M-V": {"on_each_member's_sign": {"agree": 3, "disagree": 0}, "on_each_pair's_order": {"agree": 3, "disagree": 0}, "mean_difference": 0.0167, "mean_absolute_difference_as_percent_of_the_mean_size": 2.1, "mean_absolute_difference_in_changes_between_members_as_percent_of_their_mean_size": 16.2}, "r²SCAN-D4 against ωB97M-V": {"on_each_member's_sign": {"agree": 3, "disagree": 0}, "on_each_pair's_order": {"agree": 3, "disagree": 0}, "mean_difference": -0.0867, "mean_absolute_difference_as_percent_of_the_mean_size": 3.2, "mean_absolute_difference_in_changes_between_members_as_percent_of_their_mean_size": 14.9}, "B2GP-PLYP-D3(BJ) against ωB97M-V": {"on_each_member's_sign": {"agree": 3, "disagree": 0}, "on_each_pair's_order": {"agree": 3, "disagree": 0}, "mean_difference": 0.173, "mean_absolute_difference_as_percent_of_the_mean_size": 6.5, "mean_absolute_difference_in_changes_between_members_as_percent_of_their_mean_size": 9.5}, "CCSD(T) against ωB97M-V": {"on_each_member's_sign": {"agree": 3, "disagree": 0}, "on_each_pair's_order": {"agree": 3, "disagree": 0}, "mean_difference": 0.0633, "mean_absolute_difference_as_percent_of_the_mean_size": 2.4, "mean_absolute_difference_in_changes_between_members_as_percent_of_their_mean_size": 12.2}}}, {"quantity": "the threshold at 0 K of dissociative ionisation, in eV", "methods_and_checks": ["A threshold is the least energy that an electron has to bring for the parts at rest, with no barrier or resonance calculated, and a negative one means that the step gives out energy. Single points in PySCF, in a triple-zeta basis with diffuse functions (quadruple zeta for CCSD(T)), on ωB97X-D3(BJ) structures, with a shared spin–orbit shift and, unless the value is vertical, zero-point energy. A member may never have been made. Each ion has the lowest form that any start reached. Other isomers weren't searched for, and may lie lower. The check that follows covers only the members that are marked as within it. On 16 measured thresholds of dissociative ionisation (of halomethanes, three hydrides and three carbonyls), ωB97M-V is off by a mean of 0.25 eV (2.1%), which passes the limit of 3% that was set beforehand, as do its trends."], "members": [{"member": "e⁻ + SiH3(SMe) → SiH2(SMe)⁺ + H + 2 e⁻", "ωB97M-V": 10.68, "PBE0-D3(BJ)": 10.63, "r²SCAN-D4": 10.67, "B2GP-PLYP-D3(BJ)": 10.6, "CCSD(T)": 10.75}, {"member": "e⁻ + GeH3(SMe) → GeH2(SMe)⁺ + H + 2 e⁻", "ωB97M-V": 10.4, "PBE0-D3(BJ)": 10.32, "r²SCAN-D4": 10.38, "B2GP-PLYP-D3(BJ)": 10.31, "CCSD(T)": 10.47}, {"member": "e⁻ + SnH3(SMe) → SnH2(SMe)⁺ + H + 2 e⁻", "ωB97M-V": 10.1, "PBE0-D3(BJ)": 9.97, "r²SCAN-D4": 10.03, "B2GP-PLYP-D3(BJ)": 9.97, "CCSD(T)": 10.12}], "agreement": {"margin": 0.05, "all methods": {"on_each_member's_sign": {"agree": 3, "disagree": 0}, "on_each_pair's_order": {"agree": 3, "disagree": 0}}, "PBE0-D3(BJ) against ωB97M-V": {"on_each_member's_sign": {"agree": 3, "disagree": 0}, "on_each_pair's_order": {"agree": 3, "disagree": 0}, "mean_difference": -0.0867, "mean_absolute_difference_as_percent_of_the_mean_size": 0.8, "mean_absolute_difference_in_changes_between_members_as_percent_of_their_mean_size": 13.8}, "r²SCAN-D4 against ωB97M-V": {"on_each_member's_sign": {"agree": 3, "disagree": 0}, "on_each_pair's_order": {"agree": 3, "disagree": 0}, "mean_difference": -0.0333, "mean_absolute_difference_as_percent_of_the_mean_size": 0.3, "mean_absolute_difference_in_changes_between_members_as_percent_of_their_mean_size": 10.3}, "B2GP-PLYP-D3(BJ) against ωB97M-V": {"on_each_member's_sign": {"agree": 3, "disagree": 0}, "on_each_pair's_order": {"agree": 3, "disagree": 0}, "mean_difference": -0.1, "mean_absolute_difference_as_percent_of_the_mean_size": 1.0, "mean_absolute_difference_in_changes_between_members_as_percent_of_their_mean_size": 8.6}, "CCSD(T) against ωB97M-V": {"on_each_member's_sign": {"agree": 3, "disagree": 0}, "on_each_pair's_order": {"agree": 3, "disagree": 0}, "mean_difference": 0.0533, "mean_absolute_difference_as_percent_of_the_mean_size": 0.5, "mean_absolute_difference_in_changes_between_members_as_percent_of_their_mean_size": 8.6}}}, {"quantity": "the threshold at 0 K of dissociative attachment, with the electron on what remains, in eV", "methods_and_checks": ["A threshold is the least energy that an electron has to bring for the parts at rest, with no barrier or resonance calculated, and a negative one means that the step gives out energy. Single points in PySCF, in a triple-zeta basis with diffuse functions (quadruple zeta for CCSD(T)), on ωB97X-D3(BJ) structures, with a shared spin–orbit shift and, unless the value is vertical, zero-point energy. A member may never have been made. Each ion has the lowest form that any start reached. Other isomers weren't searched for, and may lie lower. Thresholds of attachment aren't checked against measurements."], "members": [{"member": "e⁻ + SiH3(SMe) → SiH2(SMe)⁻ + H", "ωB97M-V": 2.08, "PBE0-D3(BJ)": 2.02, "r²SCAN-D4": 2.07, "B2GP-PLYP-D3(BJ)": 2.15, "CCSD(T)": 2.11}, {"member": "e⁻ + GeH3(SMe) → GeH2(SMe)⁻ + H", "ωB97M-V": 1.39, "PBE0-D3(BJ)": 1.38, "r²SCAN-D4": 1.38, "B2GP-PLYP-D3(BJ)": 1.44, "CCSD(T)": 1.46}, {"member": "e⁻ + SnH3(SMe) → SnH2(SMe)⁻ + H", "ωB97M-V": 0.84, "PBE0-D3(BJ)": 0.78, "r²SCAN-D4": 0.77, "B2GP-PLYP-D3(BJ)": 0.78, "CCSD(T)": 0.81}], "agreement": {"margin": 0.05, "all methods": {"on_each_member's_sign": {"agree": 3, "disagree": 0}, "on_each_pair's_order": {"agree": 3, "disagree": 0}}, "PBE0-D3(BJ) against ωB97M-V": {"on_each_member's_sign": {"agree": 3, "disagree": 0}, "on_each_pair's_order": {"agree": 3, "disagree": 0}, "mean_difference": -0.0433, "mean_absolute_difference_as_percent_of_the_mean_size": 3.0, "mean_absolute_difference_in_changes_between_members_as_percent_of_their_mean_size": 4.0}, "r²SCAN-D4 against ωB97M-V": {"on_each_member's_sign": {"agree": 3, "disagree": 0}, "on_each_pair's_order": {"agree": 3, "disagree": 0}, "mean_difference": -0.03, "mean_absolute_difference_as_percent_of_the_mean_size": 2.1, "mean_absolute_difference_in_changes_between_members_as_percent_of_their_mean_size": 4.8}, "B2GP-PLYP-D3(BJ) against ωB97M-V": {"on_each_member's_sign": {"agree": 3, "disagree": 0}, "on_each_pair's_order": {"agree": 3, "disagree": 0}, "mean_difference": 0.02, "mean_absolute_difference_as_percent_of_the_mean_size": 4.2, "mean_absolute_difference_in_changes_between_members_as_percent_of_their_mean_size": 10.5}, "CCSD(T) against ωB97M-V": {"on_each_member's_sign": {"agree": 3, "disagree": 0}, "on_each_pair's_order": {"agree": 3, "disagree": 0}, "mean_difference": 0.0233, "mean_absolute_difference_as_percent_of_the_mean_size": 3.0, "mean_absolute_difference_in_changes_between_members_as_percent_of_their_mean_size": 8.1}}}]}